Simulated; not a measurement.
{"formula": "Sn3SeS2", "space_group": "Immm", "property": "Bader charges", "method": {"name": "r²SCAN+rVV10, with Bader's analysis of the density", "program": "our DFT code", "known_error": "In our tests on over 100 crystals, our DFT code's and VASP's mean charges of an element differed by 0.01 e in the median, and by about 0.3 e at most, in perchlorates, where our DFT code's match a calculation with all the electrons."}, "notes": ["A Bader charge is not an oxidation state: in a salt it's usually smaller, and in an alloy it also counts how the atoms share the space.", "Our own script averages the atoms' charges, and gives any maximum of the density on a bond between two like atoms of a non-metal or metalloid to those atoms.", "Electrons between the atoms, as in an electride, count as an atom's unless the density has a maximum there.", "The values leave out spin–orbit coupling.", "The remaining notes are on the crystal's structure and ground state.", "The ground state's two gaps alone don't show whether spin–orbit coupling has inverted the bands."], "caution": "The crystal's structure or ground state is in some doubt; see the notes after the results.", "values": {"mean_charges_e": {"Sn": 1.0, "Se": -0.92, "S": -1.05}, "mean_basin_volumes_Å3": {"Sn": 22.5, "Se": 29.3, "S": 26.6}}, "structure": {"cell": {"a": 4.134, "b": 5.857, "c": 12.405}, "sites": [["Sn", "2a", 0, 0, 0], ["Sn", "4i", 0, 0, 0.3271], ["Se", "2d", 0.5, 0, 0.5], ["S", "4j", 0.5, 0, 0.1649]], "relaxed_in": "r²SCAN+rVV10", "starting_structure": "a calculated one from the Alexandria database"}, "ground_state": {"method": "r²SCAN+rVV10", "program": "our DFT code", "energy_above_hull_meV_per_atom": 80, "magnetic_order": "none"}, "notes_on_the_results": {"notes": ["The remaining notes are on the crystal's structure and ground state.", "The ground state's bands, in r²SCAN+rVV10, touch or overlap only slightly, and that functional can close a real gap."]}, "run_times": {"this_property": ["Our DFT code, r²SCAN+rVV10 single point with Bader charges (6 atoms, 243 k-points): 15 s on 4 vCPUs (AMD EPYC)."]}}